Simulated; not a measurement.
{"formula": "InAs", "space_group": "F-43m", "property": "cell", "units": {"volume": "Å³ per atom", "a": "Å"}, "notes": ["A calculated cell leaves out zero-point and thermal expansion, unless its method names them.", "The starting structure is a measured one from the Crystallography Open Database, with 2 atoms in the primitive cell.", "A method without structure_from relaxed the crystal itself. Its time sums all of its runs on this crystal, with any search of magnetic orders. A method with structure_from starts from that ground state, whose runs its time leaves out, and so does one with relaxed_again_from, which then relaxes the crystal by its own method. Runs on elements and free atoms, which many crystals share, are mostly left out too. Machines differ, so like runs' times can differ severalfold. K-points are counted before symmetry."], "calculated": {"learned potentials": [{"method": "MACE-MPA-0 (a learned potential that was trained on PBE), at its own relaxed structure and not DFT's", "program": "UPET 0.3.1; MACE 0.3.16; ASE 3.30", "calculation": "a look by learned potentials", "values": {"volume": 29.72}, "vCPU_hours": 0.22, "longest_run": "The learned potentials MACE-MPA-0, PET-MAD, PET-OMat and PET-OMATPES, relaxation in each (2 atoms): 41 s on 4 vCPUs (AMD EPYC)", "time_is_shared_with": ["PET-MAD", "PET-OMATPES", "PET-OMat"]}, {"method": "PET-MAD (a learned potential that was trained on r²SCAN), at its own relaxed structure and not DFT's", "program": "UPET 0.3.1; MACE 0.3.16; ASE 3.30", "calculation": "a look by learned potentials", "values": {"volume": 28.4}, "vCPU_hours": 0.22, "longest_run": "The learned potentials MACE-MPA-0, PET-MAD, PET-OMat and PET-OMATPES, relaxation in each (2 atoms): 41 s on 4 vCPUs (AMD EPYC)", "time_is_shared_with": ["PET-OMATPES", "PET-OMat", "MACE-MPA-0"]}, {"method": "PET-OMat (a learned potential that was trained on PBE), at its own relaxed structure and not DFT's", "program": "UPET 0.3.1; MACE 0.3.16; ASE 3.30", "calculation": "a look by learned potentials", "values": {"volume": 29.68}, "vCPU_hours": 0.22, "longest_run": "The learned potentials MACE-MPA-0, PET-MAD, PET-OMat and PET-OMATPES, relaxation in each (2 atoms): 41 s on 4 vCPUs (AMD EPYC)", "time_is_shared_with": ["PET-MAD", "PET-OMATPES", "MACE-MPA-0"]}, {"method": "PET-OMATPES (a learned potential that was trained on r²SCAN), at its own relaxed structure and not DFT's", "program": "UPET 0.3.1; MACE 0.3.16; ASE 3.30", "calculation": "a look by learned potentials", "values": {"volume": 28.53}, "vCPU_hours": 0.22, "longest_run": "The learned potentials MACE-MPA-0, PET-MAD, PET-OMat and PET-OMATPES, relaxation in each (2 atoms): 41 s on 4 vCPUs (AMD EPYC)", "time_is_shared_with": ["PET-MAD", "PET-OMat", "MACE-MPA-0"]}], "the local density approximation": [{"method": "LDA", "program": "our DFT code", "values": {"volume": 27.35, "a": 6.026}, "vCPU_hours": 0.12, "longest_run": "Our DFT code, LDA relaxation (2 atoms, 16×16×16 k-mesh, 3 steps): 40 s on 4 vCPUs (Intel Xeon)"}], "GGAs": [{"method": "AM05", "program": "VASP 6.6.1", "values": {"volume": 28.37, "a": 6.1}}, {"method": "BLYP", "program": "our DFT code", "values": {"volume": 31.47, "a": 6.315}, "vCPU_hours": 0.13, "longest_run": "Our DFT code, BLYP relaxation (2 atoms, 15×15×15 k-mesh, 4 steps): 40 s on 4 vCPUs (Intel Xeon)"}, {"method": "PBE", "program": "VASP 6.6.1", "values": {"volume": 29.6, "a": 6.187}}, {"method": "PBE", "program": "our DFT code", "values": {"volume": 29.59, "a": 6.186}, "vCPU_hours": 0.061, "longest_run": "Our DFT code, PBE relaxation (2 atoms, 12×12×12 k-mesh, 5 steps): 16 s on 4 vCPUs (Intel Xeon)"}, {"method": "PBEsol", "program": "our DFT code", "values": {"volume": 28.19, "a": 6.087}, "vCPU_hours": 0.11, "longest_run": "Our DFT code, PBEsol relaxation (2 atoms, 16×16×16 k-mesh, 3 steps): 49 s on 4 vCPUs (Intel Xeon)"}, {"method": "PBEsol", "program": "VASP 6.6.1", "values": {"volume": 28.19, "a": 6.087}}, {"method": "revPBE", "program": "our DFT code", "values": {"volume": 30.31, "a": 6.235}, "vCPU_hours": 0.12, "longest_run": "Our DFT code, revPBE relaxation (2 atoms, 12×12×12 k-mesh, 5 steps): 38 s on 4 vCPUs (Intel Xeon)"}, {"method": "RPBE", "program": "our DFT code", "values": {"volume": 30.59, "a": 6.255}, "vCPU_hours": 0.11, "longest_run": "Our DFT code, RPBE relaxation (2 atoms, 12×12×12 k-mesh, 5 steps): 37 s on 4 vCPUs (Intel Xeon)"}, {"method": "PBEsol, at 300 K with vibrations, on the crystal relaxed again in that", "program": "Our DFT code; the learned potential PET-OMAD; the learned potential PET-MAD; the learned potential PET-OMat", "relaxed_again_from": "r²SCAN+rVV10", "calculation": "quasi-harmonic phonons", "notes": ["Learned potentials only chose its wavevectors and screened its stability."], "values": {"volume": 28.35}, "details": {"volume": "and 28.19 without them"}, "vCPU_hours": 2.4, "longest_run": "Our DFT code, PBEsol single point (12 atoms, 100 k-points): 90 s on 4 vCPUs (Intel Xeon)"}], "GGAs with dispersion forces": [{"method": "BEEF-vdW", "program": "VASP 6.6.1", "values": {"volume": 30.23, "a": 6.231}}, {"method": "optB86b-vdW", "program": "VASP 6.6.1", "values": {"volume": 28.8, "a": 6.13}}, {"method": "optB88-vdW", "program": "VASP 6.6.1", "values": {"volume": 29.33, "a": 6.168}}, {"method": "PBE+D3", "program": "our DFT code", "values": {"volume": 28.52, "a": 6.111}, "vCPU_hours": 0.057, "longest_run": "Our DFT code, PBE+D3 relaxation (2 atoms, 12×12×12 k-mesh, 4 steps): 11 s on 4 vCPUs (Intel Xeon)"}, {"method": "rev-vdW-DF2", "program": "VASP 6.6.1", "values": {"volume": 28.99, "a": 6.144}}, {"method": "revPBE+D3", "program": "our DFT code", "values": {"volume": 28.2, "a": 6.088}, "vCPU_hours": 0.071, "longest_run": "Our DFT code, revPBE+D3 relaxation (2 atoms, 16×16×16 k-mesh, 3 steps): 18 s on 4 vCPUs (Intel Xeon)"}, {"method": "rVV10", "program": "VASP 6.6.1", "values": {"volume": 30.04, "a": 6.217}}, {"method": "vdW-DF-cx", "program": "VASP 6.6.1", "values": {"volume": 28.37, "a": 6.1}}, {"method": "vdW-DF2", "program": "VASP 6.6.1", "values": {"volume": 32.38, "a": 6.375}}, {"method": "vdW-DF3-opt2", "program": "VASP 6.6.1", "values": {"volume": 28.85, "a": 6.134}}], "meta-GGAs": [{"method": "LAK", "program": "VASP 6.6.1", "values": {"volume": 30.04, "a": 6.217}}, {"method": "MS2", "program": "VASP 6.6.1", "values": {"volume": 28.3, "a": 6.095}}, {"method": "revTPSS", "program": "VASP 6.6.1", "values": {"volume": 28.46, "a": 6.107}}, {"method": "r²SCAN", "program": "our DFT code", "values": {"volume": 28.5, "a": 6.109}, "vCPU_hours": 0.1, "longest_run": "Our DFT code, r²SCAN relaxation (2 atoms, 16×16×16 k-mesh, 2 steps): 32 s on 4 vCPUs (Intel Xeon)"}, {"method": "r²SCAN", "program": "VASP 6.6.1", "values": {"volume": 28.51, "a": 6.11}}, {"method": "r²SCAN", "program": "ABINIT 10.8.3", "values": {"volume": 28.51, "a": 6.11}}, {"method": "r²SCAN+D3", "program": "our DFT code", "values": {"volume": 28.09, "a": 6.08}, "vCPU_hours": 0.1, "longest_run": "Our DFT code, r²SCAN+D3 relaxation (2 atoms, 12×12×12 k-mesh, 4 steps): 51 s on 4 vCPUs (Intel Xeon)"}, {"method": "r²SCAN+D4", "program": "our DFT code", "values": {"volume": 28.21, "a": 6.088}, "vCPU_hours": 0.089, "longest_run": "Our DFT code, r²SCAN+D4 relaxation (2 atoms, 12×12×12 k-mesh, 4 steps): 42 s on 4 vCPUs (Intel Xeon)"}, {"method": "r²SCAN+rVV10", "program": "our DFT code", "values": {"volume": 28.13, "a": 6.083}, "vCPU_hours": 0.073, "longest_run": "Our DFT code, r²SCAN+rVV10 relaxation (2 atoms, 12×12×12 k-mesh, 4 steps): 22 s on 4 vCPUs (Intel Xeon)"}, {"method": "SCAN", "program": "VASP 6.6.1", "values": {"volume": 28.34, "a": 6.098}}, {"method": "r²SCAN+rVV10, at 300 K with vibrations", "program": "Our DFT code; the learned potential PET-OMAD; the learned potential PET-MAD; the learned potential PET-OMat", "structure_from": "r²SCAN+rVV10", "calculation": "quasi-harmonic phonons", "notes": ["Learned potentials only chose its wavevectors and screened its stability."], "values": {"volume": 28.29}, "details": {"volume": "and 28.13 without them"}, "vCPU_hours": 11, "longest_run": "Our DFT code, r²SCAN+rVV10 single point (12 atoms, 100 k-points): 3.0 min on 16 vCPUs (Intel Xeon)"}], "hybrid functionals": [{"method": "B3LYP", "program": "our DFT code", "values": {"volume": 29.94, "a": 6.21}, "vCPU_hours": 0.43, "longest_run": "Our DFT code, B3LYP relaxation (2 atoms, 9×9×9 k-mesh, 4 steps): 76 s on 16 vCPUs (Intel Xeon)"}, {"method": "HSE06", "program": "our DFT code", "values": {"volume": 28.5, "a": 6.109}, "vCPU_hours": 0.62, "longest_run": "Our DFT code, HSE06 single point with band energies (2 atoms, 7×7×7 k-mesh, bands at 2 k-points): 58 s on 16 vCPUs (Intel Xeon)"}, {"method": "HSE06", "program": "VASP 6.6.1", "values": {"volume": 28.5, "a": 6.109}}, {"method": "HSE06+D3", "program": "our DFT code", "values": {"volume": 27.35, "a": 6.026}, "vCPU_hours": 0.55, "longest_run": "Our DFT code, HSE06+D3 relaxation (2 atoms, 5×5×5 k-mesh, 4 steps): 66 s on 16 vCPUs (Intel Xeon)"}, {"method": "HSEsol", "program": "our DFT code", "values": {"volume": 27.66, "a": 6.048}, "vCPU_hours": 0.56, "longest_run": "Our DFT code, HSEsol relaxation (2 atoms, 9×9×9 k-mesh, 4 steps): 85 s on 16 vCPUs (Intel Xeon)"}, {"method": "PBE0", "program": "our DFT code", "values": {"volume": 28.39, "a": 6.101}, "vCPU_hours": 0.67, "longest_run": "Our DFT code, PBE0 relaxation (2 atoms, 9×9×9 k-mesh, 4 steps): 82 s on 16 vCPUs (Intel Xeon)"}, {"method": "r²SCAN0", "program": "our DFT code", "values": {"volume": 27.91, "a": 6.067}, "vCPU_hours": 0.54, "longest_run": "Our DFT code, r²SCAN0 relaxation (2 atoms, 9×9×9 k-mesh, 4 steps): 83 s on 16 vCPUs (Intel Xeon)"}, {"method": "r²SCANh", "program": "our DFT code", "values": {"volume": 28.24, "a": 6.091}, "vCPU_hours": 0.5, "longest_run": "Our DFT code, r²SCANh relaxation (2 atoms, 9×9×9 k-mesh, 4 steps): 62 s on 16 vCPUs (Intel Xeon)"}], "quantum Monte Carlo and coupled clusters": [{"method": "AFQMC", "program": "Our DFT code; VASP 6.6.1", "structure_from": "r²SCAN+rVV10", "calculation": "AFQMC on the volume", "qualified_as": {"volume": "in a supercell of 8 atoms, carried to the infinite crystal by the RPA"}, "uncertainty_of_the_calculation": {"volume": 0.3}, "notes": ["Our DFT code calculated the energy by auxiliary-field quantum Monte Carlo (AFQMC) at 25.46, 28.13 and 31.09 Å³ per atom, in a supercell of 8 atoms at one k-point, with a basis made from PBEsol's orbitals. VASP carried it to the infinite crystal by the random-phase approximation (RPA) on Hartree–Fock orbitals.", "Correlation in the outer cores of Al and As is left out here, and in tests with the RPA that omission enlarged three compounds' volumes by 0.7 to 2.5%."], "values": {"volume": 27.94}}]}, "without_a_value": [{"methods": ["r²SCAN-L in VASP"], "why": "Our set-up doesn't run it."}, {"methods": ["OFR2 in VASP"], "why": "Our set-up doesn't run it."}]}